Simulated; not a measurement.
{"formula": "Sr3Al2ZrO9", "space_group": "P-3m1", "property": "optical response and colour of a metal", "method": {"name": "r²SCAN", "program": "dft", "known_error": "In our tests on 21 metals, its reflectance near 633 nm missed the measured one by 4 percentage points in the median, but by 19 to 28 in copper, TiN and AuAl₂, and in an earlier test by 38 in VN."}, "notes": ["The spectrum is that of independent particles, without local fields or spin–orbit coupling. The free electrons' damping isn't calculated, but taken as 0.1 eV. The transitions between bands are smeared by 0.1 eV, and their lifetimes, which would smooth peaks and dips, are left out.", "A reflectance is a flat surface's at normal incidence, and the colour is that of its mirror reflection in daylight. They and ε are means over polarisations. The film is free-standing and has that mean ε, and the sunlight is AM1.5G. The sphere is far smaller than the wavelength, and a value for a range is a mean over photon energy. The dip is the lowest clear local minimum from 390 to 750 nm, and its place is only rough.", "These are the figures of the magnetic order that is given, and can change much with that order. The plasma energy and colour can be far off if the moments are false.", "The lowest plasmon is taken as the first energy at which ε₁ rises through zero with an ε₂ under 2, or under 5 if that zero is sharp. The strongest peak of energy loss can lie far higher.", "The remaining notes are on the crystal's structure and ground state.", "r²SCAN can give a metal moments that are too large, or that the real one lacks, and can choose the wrong order."], "caution": "The crystal's structure or ground state is in some doubt; see the notes after the results.", "values": {"unscreened_plasma_energy_of_free_electrons_eV": 1.9, "least_unscreened_plasma_energy_over_polarisations_eV": 1.61, "polarisation_of_plasmon_and_onset": "across c", "lowest_plasmon_eV": 1.42, "interband_onset_eV": null, "width_of_clear_window_above_plasmon_eV": 4.45, "reflectance_percent": {"450 nm": 5, "550 nm": 3, "633 nm": 2, "650 nm": 2}, "permittivity_at_633_nm": {"ε1": 1.4, "ε2": 0.52}, "dip_in_reflectance": {"wavelength_nm": 650, "reflectance_percent": 2}, "interband_ε2": {"0.5 eV": 20, "0.75 eV": 4.7, "1 eV": 1.1, "1.25 eV": 0.61, "1.5 eV": 0.61, "2 eV": 0.45, "3 eV": 0.3, "5 eV": 0.01}, "colour_CIELAB": {"L*": 21, "a*": -4, "b*": -11, "C*": 12}, "sunlight_absorbed_by_an_opaque_piece_percent": 71, "daylight_through_a_10_nm_film_percent": 95, "width_of_hyperbolic_range_eV": 0.0, "absorption_of_a_small_sphere_in_water_um2_per_um3": {"400 to 700 nm": 3.5, "700 to 1350 nm": 27}, "mean_interband_ε2_from_800_to_2500_nm": 3.5}, "structure": {"cell": {"a": 5.533, "c": 6.79}, "sites": [["Sr", "1a", 0, 0, 0], ["Sr", "2d", "1/3", "2/3", 0.3237], ["Al", "2d", "1/3", "2/3", 0.8386], ["Zr", "1b", 0, 0, 0.5], ["O", "3e", 0.5, 0, 0], ["O", "6i", 0.1739, 0.8261, 0.6796]], "relaxed_in": "r²SCAN", "starting_structure": "a calculated one from the Alexandria database"}, "ground_state": {"method": "r²SCAN", "program": "dft", "energy_above_hull_meV_per_atom": 87, "magnetic_order": "ferromagnetic"}, "notes_on_the_results": {"notes": ["The free electrons' plasma energy is 1.90 eV (2.0 across c and 1.6 along c). The plasmon is given for light polarised across c, where the crystal conducts best. With the transitions between bands, the lowest plasmon lies at 1.42 eV, where that polarisation's ε₁ rises through zero and ε₂, with the free electrons' part, is 0.80. By axis, the lowest plasmons are: 1.42 eV across c and 1.56 eV (a zero at 0.20 eV is too damped) along c.", "Up to 8 eV, the mean ε₂ of the transitions between bands has a local peak of 3.7 at 6.4 eV. For light polarised across c, the ε₂ of the transitions between bands is already over 1 at 0.3 eV, the lowest energy that is looked at, so no onset is given. But it falls under 1 higher up. Counting only energies below 5 eV, it stays there longest from 1.01 eV, and that stretch ends at 5.87 eV. It stays under 1 from the plasmon up to 5.87 eV, which is a clear window of 4.45 eV.", "Between 0.5 and 5 eV, a small sphere of it in water absorbs with its most prominent peak at 1.09 eV, where its cross-section for each volume is 86 μm² per μm³ and ε is −3.2 + 1.1i for the polarisation that absorbs most. The sphere's plasmon needs ε₁ near −3.5 and a small ε₂.", "From 1.42 eV to 1.56 eV, ε₁ is negative for one polarisation and positive for another. But to count as hyperbolic it has to be larger in size than ε₂ in both, and no such range is 0.05 eV wide. Within that stretch it comes nearest at 1.53 eV, where ε is 0.49 + 0.94i across c and −0.19 + 0.30i along c.", "The remaining notes are on the crystal's structure and ground state.", "The ground state's Fermi level lies about 0.6 eV below a gap of about 4.7 eV, with 2 holes between them for every 15 atoms. The crystal's carriers and moments are those of holes in its anions' p bands. A functional without exact exchange spreads such holes too far, and so can a hybrid on the same symmetric structure. A real crystal would probably trap them, on single anions or in bonds between two, and not be a magnetic metal."]}, "run_times": {"this_property": ["r²SCAN single point with independent-particle optics (15 atoms, 486 k-points, 130 bands, k·p interpolation between the k-points, spin-polarised): 50 s on 16 vCPUs (AMD EPYC)."]}}